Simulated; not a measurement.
{"conductor": "TiB2 (AlB2 type)", "boundary": "(21-32) twin boundary", "disorientation_deg": 66, "series": ["The resistance of grain boundaries in TiB2 (AlB2 type): twins by 180° about the boundary's normal", "The resistance of the (21-32) twin boundary in AlB2 type conductors"], "method": "Landauer transmission at zero bias between two semi-infinite perfect crystals, from plane-wave PAW DFT in our DFT code, in r²SCAN, PBEsol and LAK (the meta-GGA of Lebeda, Aschebrock and Kümmel), all on one structure. The junction's potential comes from a slab of 245 atoms, with about 25 Å or more of each crystal, k-points that span 57 Å or more, Fermi–Dirac occupations at 300 K and no search for lower electronic states. Each crystal's potential comes from a bulk run of its own. The plane waves fade out smoothly around 360 eV in r²SCAN, 330 eV in PBEsol and 570 eV in LAK. The conductance per area, G, is averaged over the electrons' energies at 300 K, with the atoms at rest, and is summed over 2,627 inequivalent k-points in r²SCAN, which the program refined. With G₁ and G₂ the perfect crystals' ballistic conductances, the specific resistance is 1/G − (1/G₁ + 1/G₂)/2, a formula that takes the arriving electrons' directions to be randomised. 1 fΩ m² is 10⁻¹⁵ Ω m². In r²SCAN, PBEsol and LAK we left out the program's second self-consistent run, at 300 K and on refined k-points.", "structure_found_by": "The clean boundary is flat, ordered and at 0 K. 964 trials on interatomic potentials, ranked by the learned potential PET-MAD, proposed its forms, at the crystal's own composition. r²SCAN relaxed the best in a periodic bicrystal, whose boundaries are about 13 Å apart, and this is the lowest that ended soundly, or the simplest that ties with it. It was then set between two perfect crystals at r²SCAN's lattice, which were held at the offset of that bicrystal's grains, and r²SCAN relaxed the 19 Å between them again, in a slab with about 7 Å or more of each.", "tests": "On 15 ordered grain boundaries in 11 conductors, 25 Å of each crystal in the slab changed the resistance by at most 0.5%. Relaxing a region about 10 Å thicker around each of those boundaries changed its resistance by at most 2%. As a second code, SIESTA with TBtrans repeated 200 of our smaller ordered boundaries in PBEsol, on the same structures and by the same formula. Of those, 95 had a guest, and 183 were drawn at random. It gave no result on 2 more. Our DFT code's whole resistance differed from SIESTA's by a median 1.3%, and by at most 20%.", "lab_check": "We found no usable measurement of the resistance of a boundary or fault in such a compound. On elemental metals' clean boundaries this method missed its lab check, as in earlier studies, since real polycrystals resisted up to several times as much.", "results": {"r²SCAN": {"specific_resistance_fOhm_m2": 3.19, "conductance_per_fOhm_m2": 0.1621, "perfect_crystal's_ballistic_conductance_per_fOhm_m2": 0.336, "percent_of_channels_reflected": 51.8, "program's_estimate_of_the_k_sum's_error_in_the_conductance_percent": 0.7}, "PBEsol": {"specific_resistance_fOhm_m2": 3.19, "conductance_per_fOhm_m2": 0.1612, "perfect_crystal's_ballistic_conductance_per_fOhm_m2": 0.332, "percent_of_channels_reflected": 51.4, "program's_estimate_of_the_k_sum's_error_in_the_conductance_percent": 0.7}, "LAK": {"specific_resistance_fOhm_m2": 3.12, "conductance_per_fOhm_m2": 0.1666, "perfect_crystal's_ballistic_conductance_per_fOhm_m2": 0.347, "percent_of_channels_reflected": 52.0, "program's_estimate_of_the_k_sum's_error_in_the_conductance_percent": 0.7}}, "range_across_methods_as_percent_of_their_mean": 2.3, "resistivity_that_one_such_boundary_across_a_line_every_10_nm_would_add_uOhm_cm": {"r²SCAN": 31.9, "PBEsol": 31.9, "LAK": 31.2}, "copper_calculated_likewise": {"boundary": "Σ5 (210)[001] symmetric tilt boundary", "specific_resistance_fOhm_m2": {"r²SCAN": 0.142, "PBEsol": 0.14, "LAK": 0.146}, "this_boundary's_over_that": {"r²SCAN": 22, "PBEsol": 23, "LAK": 21}}, "the_boundary": {"about": "In r²SCAN, for the clean boundary in the periodic bicrystal. A bond joins unlike atoms within 2.97 Å. An atom is disturbed if its neighbours lie, as a root mean square, over a tenth of the shortest bond from their places in either grain.", "lattice_constants_A": [3.025, 3.025, 3.222], "energy_J_m2": 3.618, "excess_volume_A3_per_A2": 0.26, "repeat's_area_A2": 30.3, "the_boundary's_plane_is": "no mirror or glide plane", "disturbed_atoms_per_nm2": 52.9, "net_bonds_missing_per_nm2": 16.5, "shortest_distances_A": {"bicrystal": {"B–B": 1.72, "B–Ti": 2.15, "Ti–Ti": 2.7}, "bulk": {"B–B": 1.75, "B–Ti": 2.38, "Ti–Ti": 3.02}}}, "its_electrons": {"method": "r²SCAN", "percent_reflected_at_0.15_eV_below_the_Fermi_level_at_it_and_0.15_eV_above": [50, 51, 55], "least_and_most_Bader_charge_e": {"between_the_crystals": {"B": [-0.97, -0.5], "Ti": [1.36, 1.58]}, "in_the_lower_crystal": {"Ti": 1.54, "B": -0.77}}}, "structure": {"repeat_in_the_plane_A": [[4.4195, 0.0, 0.0], [0.279, 6.8485, 0.0]], "lower_crystal": {"fills_the_heights_below_A": 3.306, "vectors_A": [[4.4195, 0.0, 0.0], [0.279, 6.8485, 0.0], [-1.0351, 2.7141, 0.8435]], "atoms_A": [["Ti", 2.302, 4.818, 4.571], ["B", 1.127, 5.444, 6.539], ["B", 2.163, 4.066, 6.82]]}, "atoms_between_A": [["B", 2.163, 0.06, 3.444], ["Ti", 3.335, 2.102, 3.727], ["B", 4.509, 4.15, 4.011], ["B", 1.127, 2.772, 4.289], ["Ti", 2.299, 4.817, 4.569], ["B", 3.195, 0.017, 4.854], ["B", 4.509, 5.486, 5.133], ["Ti", 0.983, 0.683, 5.417], ["B", 2.159, 2.729, 5.697], ["B", 3.195, 1.352, 5.979], ["Ti", 4.369, 3.398, 6.257], ["B", 1.123, 5.446, 6.54], ["B", 2.162, 4.065, 6.814], ["Ti", 3.331, 6.114, 7.101], ["B", 4.228, 1.31, 7.388], ["B", 1.119, 6.784, 7.668], ["Ti", 2.016, 1.985, 7.957], ["B", 3.194, 4.019, 8.222], ["B", 4.234, 2.644, 8.509], ["Ti", 0.99, 4.69, 8.775], ["B", 2.155, 6.743, 9.078], ["B", 3.195, 5.361, 9.325], ["Ti", 4.071, 0.565, 9.654], ["B", 0.845, 2.597, 9.937], ["B", 1.851, 1.231, 10.224], ["Ti", 3.073, 3.257, 10.486], ["B", 4.241, 5.322, 10.697], ["B", 0.891, 3.937, 11.012], ["Ti", 1.977, 5.984, 11.263], ["B", 2.884, 1.184, 11.62], ["B", 4.114, 6.618, 11.886], ["Ti", 0.729, 1.83, 12.371], ["B", 1.952, 3.938, 12.679], ["B", 3.022, 2.562, 12.699], ["Ti", 4.188, 4.567, 12.74], ["B", 4.622, 6.693, 13.539], ["B", 3.263, 1.255, 13.824], ["Ti", 2.382, 6.024, 14.139], ["B", 1.172, 3.968, 14.365], ["B", 4.606, 5.384, 14.721], ["Ti", 3.421, 3.282, 14.981], ["B", 2.239, 1.278, 15.215], ["B", 1.206, 2.649, 15.497], ["Ti", 0.047, 0.62, 15.771], ["B", 3.562, 5.423, 16.099], ["B", 2.534, 6.801, 16.357], ["Ti", 1.355, 4.743, 16.639], ["B", 0.189, 2.697, 16.92], ["B", 3.568, 4.077, 17.21], ["Ti", 2.397, 2.042, 17.476], ["B", 1.495, 6.839, 17.758], ["B", 0.186, 1.366, 18.046], ["Ti", 3.708, 6.164, 18.331], ["B", 2.535, 4.121, 18.616], ["B", 1.499, 5.502, 18.889], ["Ti", 0.324, 3.454, 19.174], ["B", 3.569, 1.408, 19.453], ["B", 2.534, 2.784, 19.736], ["Ti", 1.359, 0.739, 20.011], ["B", 0.464, 5.542, 20.298], ["B", 3.57, 0.072, 20.581], ["Ti", 2.673, 4.873, 20.861], ["B", 1.5, 2.826, 21.141], ["B", 0.465, 4.205, 21.422], ["Ti", 3.708, 2.157, 21.705], ["B", 2.535, 0.113, 21.987], ["B", 1.499, 1.491, 22.266]], "upper_crystal": {"fills_the_heights_above_A": 22.408, "vectors_A": [[-4.4195, 0.0, 0.0], [-0.279, -6.8485, 0.0], [1.0351, -2.7141, 0.8435]], "atoms_A": [["Ti", 2.396, 2.03, 17.487], ["B", 3.571, 1.405, 19.455], ["B", 2.536, 2.783, 19.737]]}}, "run_times": ["r²SCAN relaxation between two leads, in our DFT code (117 atoms): 81 s on 32 vCPUs (AMD EPYC 9755).", "r²SCAN transmission in our DFT code (245 atoms): 305 s on one H100.", "PBEsol transmission in our DFT code (245 atoms): 4,018 s on 32 vCPUs (AMD EPYC).", "LAK transmission in our DFT code, in which at least one calculation stopped for want of memory (245 atoms): 2,190 s on 32 vCPUs (Intel Xeon).", "LAK transmission in our DFT code (245 atoms): 399 s on one H100."]}